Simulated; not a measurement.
{"formula": "Ni2ZrSi", "space_group": "P6_3/mmc", "property": "orbital make-up of the electronic states", "method": {"name": "r²SCAN, with Löwdin's projections of the states", "program": "our DFT code", "known_error": "In our tests on 61 crystals, our DFT code and VASP agreed within 0.05 eV on a centre and 1 point on a share nine times in ten, but another choice of orbitals often changes a share by 10 to 60% of itself, and typically moves a centre by 0.1 eV, or by 0.3 for an early metal's d and 0.7 for a metal's p."}, "notes": ["Our DFT code projects the states on free atoms' orbitals, made orthogonal by Löwdin's method, and our own script averages over energy, so counts and shares are approximate.", "A shell's centre is the mean energy of the middle 80% of its filled states, over all its element's atoms, and its marks are the means around their 10% and 90% points. Its count includes its share of the bonds, so a formally empty shell has one too.", "Energies are from the Fermi level, and states are counted down to −12 eV, or −17 for Zr 4d and Si 3p. A shell may have gaps between its marks, so its centre is a mean and needn't be a level. Weight in a distant band can pull a mark far out, and the centre too.", "Densities of states are of both spins, and are converged to about 5%, except beside narrow peaks and in dips. Those at the Fermi level are averaged over about 0.1 eV, so beside a steep edge they take in its tail.", "The rest of the states lies in shells that aren't named, such as most elements' outer s, or in no orbital, as between the atoms. Most metals' empty p shells aren't projected on, so their neighbours' counts and shares take in part of that weight."], "caution": "The crystal's structure or ground state is in some doubt; see the notes after the results.", "structure": {"cell": {"a": 3.948, "c": 8.135}, "sites": [["Ni", "4f", "1/3", "2/3", 0.58], ["Zr", "2c", "1/3", "2/3", 0.25], ["Si", "2a", 0, 0, 0]], "relaxed_in": "r²SCAN", "starting_structure": "a calculated one from the Alexandria database"}, "values": {"filled_shells": {"Ni 3d": {"electrons_per_atom": 8.8, "centre_eV": -2.58, "lower_mark_eV": -4.2, "upper_mark_eV": -1.4}, "Zr 4d": {"electrons_per_atom": 3.1, "centre_eV": -2.81, "lower_mark_eV": -6.3, "upper_mark_eV": -0.6}, "Si 3p": {"electrons_per_atom": 3.2, "centre_eV": -3.98, "lower_mark_eV": -6.2, "upper_mark_eV": -0.9}}, "states_at_the_fermi_level_per_eV_per_atom": 0.63, "mean_states_per_eV_per_atom_in_ranges_from_the_fermi_level": {"−1.5 to 0 eV": 0.67, "−0.3 to 0 eV": 0.39, "0 to 0.3 eV": 0.78, "0 to 1.5 eV": 0.35}, "shares_at_the_fermi_level_percent": {"Ni 3d": 48, "Zr 4d": 31, "Si 3p": 15, "the rest": 5}, "states_at_the_fermi_level_per_eV_per_atom_of_its_element": {"Ni 3d": 0.61, "Zr 4d": 0.78, "Si 3p": 0.39}}, "ground_state": {"method": "r²SCAN", "program": "our DFT code", "energy_above_hull_meV_per_atom": 44, "magnetic_order": "ferromagnetic", "kind_of_order_is_decided_in_this_method": false}, "notes_on_the_results": {"notes": ["Within 1.5 eV of the Fermi level the density of states, per eV and atom and averaged over about 0.1 eV, is highest (1.46) at −1.45 eV. Within 1.5 eV of the Fermi level it is lowest (0.13) at +1.25 eV.", "The remaining notes are on the crystal's structure and ground state.", "The magnetic order is undecided, since the lowest states are too close to rank with confidence. DFT often gives a metal weak moments that the real one lacks, so this one's may not be real."]}, "run_times": {"this_property": ["Our DFT code, r²SCAN single point with density of states (8 atoms, 500 k-points, 2,888-point k-mesh for the density of states, spin-polarised): 25 s on 16 vCPUs (AMD EPYC)."]}}